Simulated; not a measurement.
{"formula": "Mg3Se2S", "space_group": "Immm", "property": "electronic permittivity and Born charges", "method": {"name": "HSE06 perturbation theory, with the ions held, on the structure from r²SCAN", "program": "dft", "known_error": "In our tests of HSE06 on 19 crystals without moments, the electronic permittivity was typically 2% from the measured one, and at worst 35% too low."}, "notes": ["Those differ slightly, which adds to the error of any difference between the runs, and can by itself fail a check.", "The indices and the reflectance, at normal incidence, hold well below the gap and above the vibrations, and the polarisability is by Clausius and Mossotti's relation. A single permittivity is a mean over directions, and the single index and the reflectance follow from the mean electronic permittivity. The principal indices are listed lowest first, and the birefringence is their spread.", "Tensors have x along a and y in the plane of a and b, and a Born tensor is that of the atom at its site's listed position, with a row for each direction of the field. An element's sites are numbered in the structure's order.", "The structure's stability wasn't tested in HSE06.", "The remaining notes are on the crystal's structure and ground state.", "The gap in r²SCAN is typically 20 to 30% too narrow, by our tests."], "caution": "Some of these results are doubtful; see the notes after them.", "values": {"electronic_permittivity": 5.56, "refractive_index": 2.36, "principal_refractive_indices": [2.357, 2.358, 2.361], "birefringence": 0.004, "reflectance_below_the_gap": 0.164, "electronic_polarisability_Å3_per_formula_unit": 16.9, "electronic_permittivity_tensor": [[5.57, 0, 0], [0, 5.56, 0], [0, 0, 5.56]], "born_charges_e": [{"site": "Mg1", "mean": 2.4, "tensor": [[2.45, 0, 0], [0, 2.29, 0], [0, 0, 2.47]]}, {"site": "Mg2", "mean": 2.42, "tensor": [[2.39, 0, 0], [0, 2.47, 0], [0, 0, 2.39]]}, {"site": "Se", "mean": -2.34, "tensor": [[-2.35, 0, 0], [0, -2.34, 0], [0, 0, -2.34]]}, {"site": "S", "mean": -2.55, "tensor": [[-2.53, 0, 0], [0, -2.56, 0], [0, 0, -2.57]]}]}, "structure": {"cell": {"a": 3.803, "b": 5.39, "c": 11.43}, "sites": [["Mg", "2a", 0, 0, 0], ["Mg", "4i", 0, 0, 0.3417], ["Se", "4j", 0.5, 0, 0.1672], ["S", "2d", 0.5, 0, 0.5]], "relaxed_in": "r²SCAN", "starting_structure": "a calculated one from the Alexandria database"}, "ground_state": {"method": "r²SCAN", "program": "dft", "energy_above_hull_meV_per_atom": 18, "magnetic_order": "none"}, "notes_on_the_results": {"notes": ["The field's k-mesh was a little too coarse. So HSE06's response is corrected by two thirds of the change that r²SCAN shows from that mesh to a converged one, since HSE06's electronic permittivity changed by about that share in our tests. Uncorrected, the mean electronic permittivity is 5.54."]}, "run_times": {"this_property": ["HSE06 single point (6 atoms, 48 k-points): 10 s on 16 vCPUs (AMD EPYC).", "HSE06 DFPT permittivity and Born charges with their ground state, 2 runs (6 atoms): 6.3 min (48 k-points) and 15 min (144 k-points) on 16 vCPUs (AMD EPYC).", "r²SCAN DFPT permittivity and Born charges with their ground state (6 atoms, 144 k-points): 49 s on 16 vCPUs (AMD EPYC).", "r²SCAN DFPT permittivity and Born charges with their ground state (6 atoms, 128 k-points, further k-points of its own for the field's response): 57 s on 4 vCPUs (AMD EPYC).", "Together these used 6.0 vCPU-hours."]}}